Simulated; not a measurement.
{"material": "amorphous In₉₀Zn₁₀ oxide", "nominal_atomic_percent": {"In": 36.73, "O": 59.18, "Zn": 4.08}, "how_its_cells_were_made": "The learned potential PET-MAD-S 1.6 cooled 6 melts of about 98 atoms (starting temperature 3000 to 3600 K) at 71 to 600 K/ps, with its pressure corrected to DFT's, to 45% of their starting temperature, and then to 300 K in a few ps. VASP, in r²SCAN+rVV10 without spin, then relaxed each glass's atoms and volume at 0 K. Springs kept the hot anions from pairing. So fast a quench leaves more disorder than a real glass has, and the composition may really crystallise or unmix.", "cell": "Number 4 of 6. One cell's values scatter about the glass's.", "atoms_in_the_cell": {"In": 36, "O": 58, "Zn": 4}, "structure": {"method": "A learned potential's quench, last relaxed in r²SCAN+rVV10 by our DFT code.", "cubic_cell_side_angstrom": 10.882, "positions_angstrom": {"In": [[5.87, 5.86, 8.15], [6.81, 3.68, 2.19], [0.08, 2.85, 7.73], [4.59, 8.42, 0.73], [0.77, 1.25, 2.32], [0.68, 10.51, 7.44], [4.12, 3.02, 7.24], [1.95, 2.56, 10.34], [8.84, 9.39, 1.39], [3.03, 9.36, 4.11], [7.21, 6.49, 0.48], [3.59, 4.01, 2.61], [9.0, 6.38, 3.73], [7.99, 3.61, 9.83], [3.96, 0.63, 1.92], [10.2, 0.79, 10.28], [6.96, 0.86, 0.7], [0.72, 4.71, 4.93], [1.6, 6.74, 2.37], [6.67, 4.09, 5.33], [10.7, 9.66, 3.92], [4.32, 0.13, 9.36], [2.96, 8.02, 7.99], [8.97, 5.81, 6.97], [0.22, 6.14, 9.94], [6.27, 9.07, 3.45], [3.76, 5.7, 10.53], [9.47, 2.09, 4.84], [1.54, 9.46, 0.2], [6.39, 8.82, 7.31], [1.97, 1.79, 5.05], [9.83, 4.08, 1.5], [7.47, 1.16, 7.95], [5.59, 0.61, 5.57], [3.96, 6.28, 5.21], [9.13, 8.54, 9.01]], "O": [[5.19, 10.5, 0.31], [6.32, 4.56, 0.09], [4.8, 7.48, 7.21], [8.05, 0.99, 5.91], [2.17, 9.32, 6.59], [0.07, 9.67, 9.29], [0.23, 1.28, 6.26], [4.53, 7.97, 4.26], [1.02, 4.16, 9.16], [0.16, 2.49, 0.71], [7.95, 3.22, 3.94], [5.53, 10.69, 7.7], [5.4, 7.04, 10.12], [10.81, 5.42, 2.78], [1.31, 8.1, 3.94], [3.65, 1.29, 6.11], [4.77, 10.7, 3.77], [3.52, 6.55, 1.5], [0.77, 7.49, 0.61], [7.64, 5.96, 5.3], [2.01, 3.59, 6.48], [6.77, 9.56, 5.39], [7.56, 7.27, 8.03], [3.19, 9.27, 9.69], [9.1, 8.41, 3.26], [9.44, 5.01, 10.53], [3.08, 9.38, 1.86], [9.93, 3.91, 6.27], [6.31, 7.88, 1.79], [8.27, 2.68, 0.97], [1.62, 10.86, 3.93], [2.3, 0.76, 0.58], [9.89, 0.61, 3.41], [5.39, 2.18, 1.44], [10.38, 6.37, 5.36], [8.44, 10.65, 10.57], [4.96, 4.86, 6.29], [3.73, 2.07, 9.17], [6.06, 2.42, 6.59], [5.37, 4.39, 3.53], [7.51, 4.54, 7.99], [2.25, 6.5, 6.49], [8.1, 5.41, 2.11], [8.72, 7.81, 0.01], [4.22, 4.62, 8.76], [9.2, 2.13, 8.83], [2.84, 2.13, 3.03], [0.42, 2.87, 3.93], [7.33, 10.5, 2.34], [2.26, 6.56, 9.31], [0.94, 1.27, 8.94], [10.81, 10.36, 1.2], [2.51, 5.33, 3.88], [6.52, 1.92, 9.67], [10.37, 9.32, 6.01], [8.17, 9.98, 7.87], [3.25, 3.85, 0.54], [10.33, 6.94, 8.18]], "Zn": [[8.63, 10.05, 5.91], [0.75, 7.73, 5.97], [5.01, 3.05, 10.45], [2.25, 5.09, 7.88]]}}, "density": {"method": "The volume that VASP's r²SCAN+rVV10 gave after the learned potential's quench.", "known_error": "It was 4% from the measured density (root mean square) in 45 oxide glasses and dense films.", "g_per_cm3": 6.86}, "thermal_conductivity": {"method": "Calculated by the harmonic theory of Allen and Feldman, in r²SCAN+rVV10 without spin, by our plane-wave PAW DFT code. That relaxed the cell's atoms again at its volume, to 0.003 eV/Å, and found its force constants by perturbation theory, at 500 eV and Γ. They were interpolated to 4×4×4 wavevectors, with the long-ranged forces of the Born charges. A mode's diffusivity sums its couplings to the others by the heat flux, and we gave that sum's delta function a Gaussian's standard deviation of 1 meV, which is four spacings of the lower half of the modes. The modes have Bose–Einstein statistics, and the structure is frozen at every temperature. Anharmonicity, the long free paths of sound waves, any electrons' heat and a film's interfaces are left out.", "known_error": "It usually reads low, and it failed its check on films. For about 55 bulk oxide glasses at room temperature, it gave a median 0.8 of the measured value, and 0.65 to 1.1 for eight in ten. About a quarter of those were measured as diffusivities, which we multiplied by our own heat capacities. For 19 oxide and nitride films the median was 0.8 too, but that range was 0.5 to 1.6, and it predicted the changes between one laboratory's films no better than assuming none. In–Zn and In–Ga–Zn oxides read 0.45 to 0.75, and no oxide of Hf or Zr could be checked. Other temperatures are nearly unchecked, and the cold values can be much lower still, as Si₃N₄'s was at 100 K.", "at_300_k_w_per_m_k": 0.82, "along_x_y_and_z_at_300_k_w_per_m_k": [0.797, 0.839, 0.825], "by_temperature_w_per_m_k": {"100 K": 0.458, "150 K": 0.604, "200 K": 0.705, "250 K": 0.774, "300 K": 0.82, "400 K": 0.876, "500 K": 0.905, "600 K": 0.922}}, "dielectric_response": {"method": "Perturbation theory in r²SCAN+rVV10 by our DFT code, on a shifted 2×2×2 mesh, with the ions' part from the harmonic modes at Γ. One soft mode can dominate that part in a cell.", "known_error": "These weren't themselves checked against measurements. In 356 oxide cells both constants were a median 2% above those of a method in VASP, whose static constant erred by about 25% against measured oxides. That one was 1.6 to 1.8 times too high for five of nine films with much La or Zr, and only 0.4 to 0.6 of the four highest measured constants, those of Nb₂O₅, SrTa₂O₆, LaLuO₃ and a bismuth borate.", "electronic_dielectric_constant": 4.57, "static_dielectric_constant": 16.0, "mean_born_charges_e": {"In": 3.26, "O": -2.17, "Zn": 2.17}}, "notes_on_the_results": {"remarks": ["1 of the 6 melts showed Bragg peaks at first, and ended amorphous only when cooled again, faster."]}, "run_times": ["r²SCAN+rVV10 relaxation, perturbation theory with a field and Allen–Feldman sums in our DFT code (98 atoms): 668 s on 16 vCPUs (AMD EPYC)."]}